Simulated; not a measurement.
{"reaction": "[Mo(H₂O)₆]³⁺ + C₂H₃O₂⁻ ⇌ [Mo(C₂H₃O₂)(H₂O)₅]²⁺ + H₂O", "what": "Binding of C₂H₃O₂⁻, to give Mo(III) with 1 × acetate, at a net charge of +2", "ligand": {"name": "acetate", "as_a_neutral_molecule": "C₂H₄O₂", "SMILES_without_its_movable_protons,_and_with_its_donors_numbered": "[O-:1]C(C)=[O:2]"}, "about": "An equilibrium in water at 25 °C and infinite dilution, of the sort that decides what wet etches, cleans and polishes dissolve and keep in solution. A complex here has one central atom, and is given in its lowest form found, with whatever number of bound waters that has. Ions and ligands are crossed to fill series, so many of these species would really precipitate, polymerise or react further, or form too slowly to be seen, and none of that is considered.", "series": ["Binding of C₂H₃O₂⁻, to give M(III) with 1 × acetate, at a net charge of +2", "Binding of L, with a charge of −1, to give Mo(III) with 1 × L, at a net charge of +2", "Binding of C₂H₃O₂⁻, to give Mo(III) with n × acetate, at a net charge of +3 − n"], "method": {"solvent": "There are two models of the water, both inside a continuum. The fuller one gives each solute 12 explicit outer waters, beyond any that are bound to its centre. The other has no outer waters. The continuum has no hydrogen bonds, and hydrates small or highly charged ions too weakly, so without outer waters a reaction that neutralises charge is often too favourable by many powers of ten.", "structures": "The learned potential OrbMol-v2, with a cheap continuum and corrections from DFT, searched the number of bound waters, the donors, the protons' places, the shape and the conformation. The lowest forms were then relaxed in B3LYP-D4 by PySCF, in C-PCM water with SMD's radii, with def2-SVP on H to F, def2-TZVP on heavier atoms (less the main groups' f functions), and diffuse functions on N, chalcogens and halogens. They were ranked by their free energy in ωB97M-V, the main method, less 8 kJ/mol for each bound water, which is our estimate of its gain from outer waters. The lowest was given outer waters, as were any close second and any likely form with one or two more bound waters, which may last only among outer ones. The lowest of those was then taken, by that method and the potential's vibrations, or by DFT's own where those were in doubt. It's used in every method. The model with no outer waters uses the form from which that cluster was begun, which needn't be its own lowest. Except under its clusters, a species is described below as it is with no outer waters.", "outer_waters": "The learned potential searched about 250 arrangements of the outer waters on that form, and B3LYP-D4 relaxed the whole of the likeliest cluster in which the solute keeps its protons and ligands. Its vibrations are from one-sided differences of DFT's forces, less the potential's estimate of their anharmonic error. A solute X has the chemical potential of X(H₂O)₁₂, less that of (H₂O)₁₂ at a twelfth of the liquid's concentration. One minimum so stands for the liquid's many arrangements. Bound waters may come off as it relaxes, which leaves more than 12 outer ones, and those further ones are subtracted at water's own chemical potential. The solute's conformation isn't searched again among the waters, so it may keep an inner hydrogen bond that they would really open. A free ligand, or an ion with only water's ligands, usually has the mean of two or three independent searches. Any CCSD(T) value with outer waters is ωB97M-V's, plus what CCSD(T) changes in the reaction without them, in which each proton is for this counted as H₃O⁺ less H₂O. There is none if a species has another form among the waters.", "free_energies": "All methods share the terms for nuclear motion: a rigid rotor with B3LYP-D4's unscaled harmonic vibrations, from differences of its forces, with Grimme's free-rotor entropy for modes under about 100 cm⁻¹. Small imaginary wavenumbers, which waters' nearly free turns often give, count as real. The terms include the spin's multiplicity and the symmetry number, which for a complex and its clusters is that of its donors on the nearest ideal polyhedron, halved if it's chiral and its ligand isn't. A linear complex has the whole molecule's, if that is larger. Other forms, conformers and orbital degeneracy aren't counted. Solutes are at 1 mol/L, and water is the pure liquid.", "stand_ins": "So it searched again, with a closed-shell element standing in for the centre, for the outer waters of [Mo(H₂O)₆]³⁺, and for the outer waters of [Mo(C₂H₃O₂)(H₂O)₅]²⁺. DFT relaxed both results with the real element, and the second was taken if it was clearly lower or a new form.", "energies": "Final energies are single points by PySCF, in the def2-TZVPD basis with density fitting, in SMD's continuum of water at 25 °C, with SMD18's radii for Br and I and at least 2 Å for each metal. Elements past Kr have def2's scalar-relativistic core potentials, and there is no other relativity, no spin–orbit coupling and no counterpoise correction. The second continuum is C-PCM, with 1.2 times the van der Waals radii (1.32 Å for H, and at least 2.4 Å for metals) and no surface tensions. The values in a vacuum are on the same structures. There most ions with two or more negative charges don't bind their last electrons, which only the basis holds in. ωB97M-V was repeated in def2-QZVPPD, as a check of the basis. Psi4 repeated ωB97M-V as a second code, with PCMSolver's IEF-PCM on the same spheres, in the median of five tilings. It began from PySCF's orbitals in a small basis, and took from PySCF SMD's surface tensions and any core potentials' integrals. Open shells are unrestricted. Several fillings of the centre's open shell were tried where its levels lie close.", "water": "With outer waters, a water molecule's chemical potential is the step from (H₂O)₁₂ to (H₂O)₁₃, by the means of about 16 searches of each. Without them, it's that of one molecule in the continuum, at 55.34 mol/L.", "properties": "Charges, spins and Wiberg's bond orders are of ωB97M-V's orbitals in SMD, in intrinsic atomic orbitals that are built on the free atoms' Hartree–Fock orbitals. The frontier levels are that calculation's too, where the lowest empty one is often a diffuse state, and the dipole is about the centre of mass.", "tests": "Of 464 species that were searched again with twice the starts, 13 came out over 14 kJ/mol lower with outer waters, which is 2.5 powers of ten in a constant, and 13 as much higher. The largest fall was 25 kJ/mol. Of 925 searches of outer waters on ions that had several, 1 ended over 25 kJ/mol above their middle one, or the lower of two. Such a stray is left out, but wouldn't be noticed in a complex with a ligand, which nearly always has only one. In 189 reactions with no outer waters, ωB97M-V/def2-QZVPPD was 2.9 kJ/mol from the main method on average (4.2% of their free energies' mean size). In 189 reactions with no outer waters, ωB97M-V by Psi4 was 0.9 kJ/mol from the main method on average (1.3% of their free energies' mean size).", "runs": "The runs below include those on rival forms, whose warnings needn't apply to the forms that are used."}, "results": [{"model": "with 12 outer waters", "equation": "[Mo(H₂O)₆]³⁺ + C₂H₃O₂⁻ ⇌ [Mo(C₂H₃O₂)(H₂O)₅]²⁺ + H₂O", "known_error": "Against 553 binding constants that were measured, or follow from measured constants, ωB97M-V's values with 12 outer waters were 2.5 powers of ten off on average (50% of their mean size), with a mean error of +1.8. The other methods' average misses were: PBE0-D3(BJ) 3.3, r²SCAN-D4 2.9, CCSD(T) 2.5 (on 131). Between like-charged cases that differ only in the ion or the ligand, the 2741 changes were off by 67% of their measured mean size, and 92% of the 1754 of a power of ten or more had the right sign. Within one oxidation state, the 2708 changes were off by 67% of their measured mean size, and 92% of the 1736 of a power of ten or more had the right sign. The check of ωB97M-V, whose marks were 2 powers of ten, 50% and 85%, was missed. For the 270 with a ligand that we class, like this one, as binding by one donor, the mean error was +0.3, with a standard deviation of 1.9. For the 51 with this case's charges, the mean error was +0.3, with a standard deviation of 2.1. For the 17 with this ligand, the mean error was +0.6, with a standard deviation of 1.3. Too few have this ion to give an error for those.", "scatter": "Independent searches of one solute's outer waters scatter by about 6 kJ/mol, which here is a standard deviation of about 1.3 in the value.", "log₁₀ K of binding": {"ωB97M-V": 6.6, "PBE0-D3(BJ)": 8.1, "r²SCAN-D4": 7.5}, "agreement": "The 3 methods agree in sign, and span 1.5, or 23% of ωB97M-V's value. They share the structures and the model of the water, whose errors aren't in that spread."}, {"model": "with no outer waters", "equation": "[Mo(H₂O)₆]³⁺ + C₂H₃O₂⁻ ⇌ [Mo(C₂H₃O₂)(H₂O)₅]²⁺ + H₂O", "known_error": "Against 553 binding constants that were measured, or follow from measured constants, ωB97M-V's values with no outer waters were 9.3 powers of ten off on average (185% of their mean size), with a mean error of +9.3. The other methods' average misses were: PBE0-D3(BJ) 10.0, r²SCAN-D4 10.1, LC-ωPBE-D3(BJ) 10.4, CCSD(T) 9.1 (on 188). Between like-charged cases that differ only in the ion or the ligand, the 2741 changes were off by 121% of their measured mean size, and 93% of the 1754 of a power of ten or more had the right sign. Within one oxidation state, the 2708 changes were off by 120% of their measured mean size, and 93% of the 1736 of a power of ten or more had the right sign. The check of ωB97M-V, whose marks were 2 powers of ten, 50% and 85%, was missed. For the 270 with a ligand that we class, like this one, as binding by one donor, the mean error was +6.9, with a standard deviation of 5.1. For the 51 with this case's charges, the mean error was +10.5, with a standard deviation of 5.4. For the 17 with this ligand, the mean error was +5.8, with a standard deviation of 2.4. Too few have this ion to give an error for those.", "log₁₀ K of binding": {"ωB97M-V": 13.6, "PBE0-D3(BJ)": 14.7, "r²SCAN-D4": 15.2, "LC-ωPBE-D3(BJ)": 13.6}, "agreement": "The 4 methods agree in sign, and span 1.6, or 12% of ωB97M-V's value. They share the structures and the model of the water, whose errors aren't in that spread.", "in_another_continuum": {"ωB97M-V in C-PCM": 22.3}, "repeats": {"ωB97M-V": 13.63, "ωB97M-V/def2-QZVPPD": 13.45, "ωB97M-V by Psi4": 13.4}}], "free_energy's_parts_kJ_per_mol": {"ωB97M-V energy in a vacuum": -1360.3, "ωB97M-V SMD solvation": 1263.2, "B3LYP-D4 nuclear motion, with spin and symmetry": 19.3, "total with no outer waters": -77.8, "ωB97M-V change to the model with outer waters": 40.0, "total with 12 outer waters": -37.8}, "species": [{"species": "[Mo(H₂O)₆]³⁺", "spin": "quartet", "spins_tried": ["quartet"], "ωB97M-V_⟨S²⟩": 3.757, "coordination_number": 6, "shape": "octahedral", "bonds_to_the_centre": [{"donor": "H₂O", "B3LYP-D4_lengths_Å": [2.133, 2.134, 2.134, 2.136, 2.136, 2.136], "ωB97M-V_bond_orders": [0.38, 0.38, 0.38, 0.38, 0.38, 0.38]}], "ωB97M-V_charges_e": {"Mo": 1.62, "H₂O, on average": 0.23}, "ωB97M-V_spin_on_the_centre": 2.89, "most_positive_proton": {"on": "O", "ωB97M-V_charge_e": 0.454, "B3LYP-D4_bond_length_Å": 0.974}, "ωB97M-V_levels_eV": {"highest filled": -9.803, "lowest empty": 0.199}, "ωB97M-V_dipole_D": 5.13, "ωB97M-V_SMD_solvation_energy_kJ_per_mol": -1944.8, "B3LYP-D4_zero_point_energy_kJ_per_mol": 392.1, "symmetry_number": 24, "searched": {"relaxations by the learned potential": 264, "constitutions ranked by DFT": 4, "forms that DFT began to relax": 4}, "its_clusters_with_outer_waters": [{"hydrogen_bonds_given_to_the_outer_waters": 12, "hydrogen_bonds_taken_from_them": 3, "ωB97M-V_charge_on_them_e": 0.94, "B3LYP-D4_bonds_to_the_centre_Å": {"H₂O": [2.128, 2.128, 2.134, 2.15, 2.156, 2.162]}, "ωB97M-V_chemical_potential_less_that_with_no_outer_waters_kJ_per_mol": -83.3}, {"hydrogen_bonds_given_to_the_outer_waters": 12, "hydrogen_bonds_taken_from_them": 3, "ωB97M-V_charge_on_them_e": 0.89, "B3LYP-D4_bonds_to_the_centre_Å": {"H₂O": [2.122, 2.141, 2.144, 2.147, 2.154, 2.155]}, "ωB97M-V_chemical_potential_less_that_with_no_outer_waters_kJ_per_mol": -73.2}, {"hydrogen_bonds_given_to_the_outer_waters": 12, "hydrogen_bonds_taken_from_them": 3, "ωB97M-V_charge_on_them_e": 0.94, "B3LYP-D4_bonds_to_the_centre_Å": {"H₂O": [2.114, 2.132, 2.141, 2.143, 2.169, 2.171]}, "ωB97M-V_chemical_potential_less_that_with_no_outer_waters_kJ_per_mol": -76.7}]}, {"species": "C₂H₃O₂⁻", "spin": "singlet", "ωB97M-V_most_negative_donor's_charge_e": -0.8, "ωB97M-V_levels_eV": {"highest filled": -9.431, "lowest empty": 1.207}, "ωB97M-V_dipole_D": 5.56, "ωB97M-V_SMD_solvation_energy_kJ_per_mol": -301.2, "B3LYP-D4_zero_point_energy_kJ_per_mol": 126.5, "symmetry_number": 1, "searched": {"relaxations by the learned potential": 132, "constitutions ranked by DFT": 1, "forms that DFT began to relax": 1}, "its_clusters_with_outer_waters": [{"hydrogen_bonds_given_to_the_outer_waters": 0, "hydrogen_bonds_taken_from_them": 5, "ωB97M-V_charge_on_them_e": -0.38, "ωB97M-V_chemical_potential_less_that_with_no_outer_waters_kJ_per_mol": -10.3}, {"hydrogen_bonds_given_to_the_outer_waters": 0, "hydrogen_bonds_taken_from_them": 6, "ωB97M-V_charge_on_them_e": -0.39, "ωB97M-V_chemical_potential_less_that_with_no_outer_waters_kJ_per_mol": -15.6}, {"hydrogen_bonds_given_to_the_outer_waters": 0, "hydrogen_bonds_taken_from_them": 5, "ωB97M-V_charge_on_them_e": -0.39, "ωB97M-V_chemical_potential_less_that_with_no_outer_waters_kJ_per_mol": -14.6}]}, {"species": "[Mo(C₂H₃O₂)(H₂O)₅]²⁺", "spin": "quartet", "spins_tried": ["quartet"], "ωB97M-V_⟨S²⟩": 3.758, "coordination_number": 6, "shape": "octahedral", "opposite_each_other": ["H₂O and H₂O", "H₂O and H₂O", "H₂O and carboxyl O of C₂H₃O₂"], "bonds_to_the_centre": [{"donor": "carboxyl O of C₂H₃O₂", "B3LYP-D4_lengths_Å": [2.056], "ωB97M-V_bond_orders": [0.5]}, {"donor": "H₂O", "B3LYP-D4_lengths_Å": [2.124, 2.148, 2.15, 2.159, 2.172], "ωB97M-V_bond_orders": [0.4, 0.36, 0.36, 0.35, 0.32]}], "ωB97M-V_charges_e": {"Mo": 1.56, "C₂H₃O₂": -0.54, "H₂O, on average": 0.2}, "ωB97M-V_spin_on_the_centre": 2.88, "most_positive_proton": {"on": "O", "ωB97M-V_charge_e": 0.451, "B3LYP-D4_bond_length_Å": 0.974}, "ωB97M-V_levels_eV": {"highest filled": -9.136, "lowest empty": 0.347}, "ωB97M-V_dipole_D": 14.83, "ωB97M-V_SMD_solvation_energy_kJ_per_mol": -952.0, "B3LYP-D4_zero_point_energy_kJ_per_mol": 460.3, "symmetry_number": 4, "searched": {"relaxations by the learned potential": 176, "constitutions ranked by DFT": 9, "forms that DFT began to relax": 9}, "B3LYP-D4_harmonic_wavenumbers_cm⁻¹": "42 44 53 70 76 100 111 115 123 129 137 148 152 156 188 191 247 308 377 381 394 402 414 432 443 444 462 477 554 613 664 668 673 675 689 733 939 1023 1046 1059 1333 1403 1409 1422 1551 1580 1585 1586 1590 1625 2803 3047 3129 3171 3710 3714 3716 3719 3759 3781 3788 3788 3791", "B3LYP-D4_atoms_Å": "Mo 0.000 0.000 0.000; O -0.048 -1.991 0.514; C -0.829 -2.948 0.121; C -0.561 -4.296 0.734; O -1.744 -2.783 -0.712; H 0.457 -4.616 0.464; H -1.289 -5.039 0.385; H -0.599 -4.214 1.831; O 0.112 2.097 -0.555; O 1.447 -0.419 -1.531; O -1.636 -0.301 -1.321; O -1.435 0.453 1.535; O 1.571 0.279 1.454; H -1.125 0.965 2.304; H 1.710 -1.352 -1.625; H -1.822 -1.301 -1.244; H 0.983 2.478 -0.768; H 2.029 -0.520 1.770; H 1.253 -0.099 -2.430; H -0.336 2.742 0.020; H 2.263 0.934 1.256; H -2.279 0.851 1.258; H -1.499 -0.088 -2.260", "its_clusters_with_outer_waters": [{"hydrogen_bonds_given_to_the_outer_waters": 9, "hydrogen_bonds_taken_from_them": 4, "ωB97M-V_charge_on_them_e": 0.67, "B3LYP-D4_bonds_to_the_centre_Å": {"carboxyl O of C₂H₃O₂": [2.103], "H₂O": [2.132, 2.135, 2.135, 2.157, 2.167]}, "ωB97M-V_chemical_potential_less_that_with_no_outer_waters_kJ_per_mol": -60.2}], "the_first_cluster's_B3LYP-D4_atoms_Å": "Mo 0.000 0.000 0.000; O -0.009 -2.054 0.448; C -0.726 -3.017 -0.045; C -0.385 -4.397 0.453; O -1.635 -2.832 -0.878; H 0.646 -4.641 0.153; H -1.075 -5.146 0.045; H -0.418 -4.412 1.553; O 0.068 2.105 -0.466; O 1.274 -0.512 -1.630; O -1.707 -0.248 -1.257; O -1.307 0.328 1.656; O 1.676 0.331 1.333; H -0.924 0.940 2.346; H 2.192 -0.825 -1.387; H -1.841 -1.241 -1.292; H 0.912 2.433 -0.896; H 2.055 -0.532 1.646; H 1.347 0.095 -2.416; H -0.145 2.748 0.271; H 2.442 0.803 0.903; H -2.213 0.662 1.383; H -1.605 0.114 -2.195; O 2.312 2.845 -1.659; H 2.981 2.356 -1.115; H 2.575 3.777 -1.656; O 0.105 1.948 3.228; H 0.881 1.560 2.781; H -0.117 2.742 2.692; O -3.152 3.772 0.212; H -3.848 4.446 0.232; H -2.822 3.738 -0.719; O -1.865 3.270 -2.164; H -1.480 4.052 -2.590; H -1.136 2.885 -1.626; O 2.456 -2.215 1.602; H 2.626 -2.774 2.374; H 1.549 -2.432 1.285; O 3.657 -1.313 -0.759; H 3.413 -1.785 0.066; H 4.241 -1.915 -1.281; O -3.582 1.052 0.540; H -3.533 2.030 0.426; H -3.205 0.682 -0.282; O -1.417 0.901 -3.601; H -0.447 1.007 -3.715; H -1.711 1.787 -3.295; O 1.371 1.237 -3.637; H 1.783 1.949 -3.091; H 1.972 1.074 -4.379; O -0.690 3.861 1.392; H -0.292 4.742 1.308; H -1.626 3.953 1.084; O 5.271 -2.985 -2.201; H 6.159 -2.624 -2.355; H 4.930 -3.179 -3.089; O 3.787 1.278 -0.027; H 4.588 1.557 0.441; H 3.955 0.359 -0.357"}], "run_times": ["a search by a learned potential (OrbMol-v2, with a cheap continuum), with single points by B3LYP-D4 in C-PCM water in PySCF, 3 runs (3 to 19 atoms): 18 to 160 s each on 8 vCPUs (AMD EPYC, Intel Xeon).", "relaxation of the likeliest forms by B3LYP-D4 in C-PCM water, in PySCF, 2 runs (19 to 23 atoms): 290 to 1,293 s each on 8 vCPUs (AMD EPYC).", "a search by a learned potential (OrbMol-v2, with a cheap continuum), with single points and forces by B3LYP-D4 in C-PCM water in PySCF, 2 runs (19 to 26 atoms): 157 to 528 s each on 8 vCPUs (AMD EPYC).", "relaxation of the likeliest forms by B3LYP-D4 in C-PCM water, in PySCF, 2 runs (3 to 7 atoms): 17 to 29 s each on 4 vCPUs (AMD EPYC).", "vibrations by B3LYP-D4 in C-PCM water, in PySCF, 2 runs (3 to 7 atoms): 5 to 31 s each on 4 vCPUs (AMD EPYC).", "def2-TZVPD single points in PySCF, in four functionals in SMD water, and in ωB97M-V also in C-PCM and a vacuum, 10 runs (3 to 23 atoms): 11 to 1,310 s each on 4 vCPUs (AMD EPYC, Intel Xeon).", "vibrations by B3LYP-D4 in C-PCM water, in PySCF, 2 runs (19 to 23 atoms): 240 to 583 s each on 16 vCPUs (AMD EPYC).", "a search of outer waters by a learned potential (OrbMol-v2, with a cheap continuum), 7 runs (43 to 59 atoms): 555 to 1,694 s each on 32 vCPUs (AMD EPYC, Intel Xeon).", "relaxation with outer waters by B3LYP-D4 in C-PCM water, in PySCF, 9 runs (43 to 55 atoms): 378 to 1,372 s each on 16 vCPUs (AMD EPYC, Intel Xeon).", "a search of outer waters by a learned potential (OrbMol-v2, with a cheap continuum), with a closed-shell stand-in for the centre, 4 runs (55 to 59 atoms): 1,054 to 1,913 s each on 32 vCPUs (AMD EPYC, Intel Xeon).", "vibrations with outer waters by B3LYP-D4 in C-PCM water, in PySCF, 16 runs (43 to 59 atoms): 1,061 to 4,613 s each on 32 vCPUs (AMD EPYC, Intel Xeon).", "def2-TZVPD single points in PySCF, in three functionals in SMD water, 3 runs (55 atoms): 1,225 to 1,323 s each on 16 vCPUs (AMD EPYC).", "def2-TZVPD single points in PySCF, in three functionals in SMD water, 3 runs (43 atoms): 897 to 1,159 s each on 8 vCPUs (AMD EPYC).", "relaxation with outer waters by B3LYP-D4 in C-PCM water, in PySCF, 2 runs (59 atoms): 1,211 to 1,258 s each on 32 vCPUs (AMD EPYC).", "def2-TZVPD single points in PySCF, in three functionals in SMD water (59 atoms): 1,165 s on 32 vCPUs (AMD EPYC).", "ωB97M-V/def2-QZVPPD single point in SMD water, in PySCF, 2 runs (19 to 23 atoms): 238 to 686 s each on 8 vCPUs (Intel Xeon).", "ωB97M-V/def2-QZVPPD single point in SMD water, in PySCF, 2 runs (3 to 7 atoms): 8 to 29 s each on 4 vCPUs (AMD EPYC)."]}